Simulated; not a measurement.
{"formula": "Mn4FeCo10Ga5", "space_group": "R-3m", "property": "relaxed structure and formation energy", "method": {"name": "r²SCAN", "program": "dft", "known_error": "On magnetic metals in our tests, it missed measured formation enthalpies by 0.08 eV per atom and volumes by 2% on average. Its competing phases and elements may have used any of our builds. Put on one zero, their energies agreed within 0.13 meV per atom in nine of ten, but about one magnetic run in fifty ended in another state."}, "notes": ["A learned potential took the relaxation's first steps, and DFT finished it. No distortion of lower symmetry was looked for, except any that an order of spins or orbitals brings, so the crystal may be unstable against one.", "The hull is built from a list of measured and predicted phases of these elements, in the same method. Most of those were relaxed by a learned potential and then loosely by DFT, which in a few left the potential's cell as it was.", "In our tests the cohesive energies of 22 transition metals missed by 0.4 eV per atom on average, and a compound carries its elements' errors in proportion.", "The states at the Fermi level are averaged over about 0.1 eV.", "A label such as Mn1 counts that element's sites, in the structure's order.", "Our list of phases has no other structure of this formula, so none was compared.", "r²SCAN puts the magnetic metals Cr, Fe and Co too low in energy beside many of their compounds, so one that has been made can seem unstable, most of all where that element is among its competing phases. In our tests, the formation energies of CoSb, Co₂P, Zr₂Co, HfCo₂, FeGe, FeSi and Cr₃Si lay about 0.1 to 0.2 eV per atom above measured ones, but those of Pt's alloys with Cr or Fe (CrPt₃, FePt, FePt₃ and Fe₃Pt) lay about as far below.", "r²SCAN can give a metal moments that are too large, or that the real one lacks, and can choose the wrong order."], "caution": "Some of these results are doubtful; see the notes after them.", "structure": {"cell": {"a": 4.024, "c": 49.353}, "sites": [["Mn", "6c", 0, 0, 0.2012], ["Mn", "6c", 0, 0, 0.3997], ["Fe", "3a", 0, 0, 0], ["Co", "6c", 0, 0, 0.0494], ["Co", "6c", 0, 0, 0.1507], ["Co", "6c", 0, 0, 0.2502], ["Co", "6c", 0, 0, 0.3494], ["Co", "6c", 0, 0, 0.4502], ["Ga", "3b", 0, 0, 0.5], ["Ga", "6c", 0, 0, 0.0996], ["Ga", "6c", 0, 0, 0.2996]], "relaxed_in": "r²SCAN", "before_relaxation": {"source": "a guess, made by putting other elements into another crystal's structure, and relaxing or resizing it with learned potentials", "space_group": "R-3m", "cell": {"a": 4.014, "c": 49.17}, "sites": [["Mn", "6c", 0, 0, 0.2001], ["Mn", "6c", 0, 0, 0.4], ["Fe", "3a", 0, 0, 0], ["Co", "6c", 0, 0, 0.0494], ["Co", "6c", 0, 0, 0.1499], ["Co", "6c", 0, 0, 0.2501], ["Co", "6c", 0, 0, 0.3495], ["Co", "6c", 0, 0, 0.4499], ["Ga", "3b", 0, 0, 0.5], ["Ga", "6c", 0, 0, 0.0998], ["Ga", "6c", 0, 0, 0.2997]]}}, "values": {"formation_energy_eV_per_atom": -0.231, "energy_above_hull_meV_per_atom": 0, "cohesive_energy_eV_per_atom": 4.18, "band_gap_eV": 0.0, "states_at_fermi_level_per_eV_per_atom": 0.57, "unenhanced_sommerfeld_coefficient_mJ_per_K2_per_mol_of_atoms": 1.33, "density_g_per_cm3": 8.74, "volume_Å3_per_atom": 11.53, "magnetic_order": "antiferromagnetic", "kind_of_order_is_decided_in_this_method": false, "net_moment_μB_per_formula_unit": 0.0, "dimensions_of_bonding": 3, "is_polar": false, "nearest_neighbours_Å": {"Mn–Co": 2.42, "Co–Ga": 2.44, "Fe–Co": 2.44}, "neighbours": {"Mn1 and Mn2": "8 Co at 2.42 to 2.50 Å and 6 Ga at 2.82 to 2.88 Å", "Fe": "8 Co (2 at 2.44 and 6 at 2.45 Å) and 6 Ga at 2.86 Å", "Co1": "1 Fe at 2.44 Å, 4 Ga (3 at 2.45 and 1 at 2.48 Å), 3 Mn at 2.47 Å and 6 Co (3 at 2.85 and 3 at 2.86 Å)", "Co2": "4 Ga (3 at 2.45 and 1 at 2.52 Å), 4 Mn (1 at 2.49 and 3 at 2.50 Å) and 6 Co (3 at 2.81 and 3 at 2.86 Å)", "Co3 and Co5": "4 Mn at 2.42 to 2.49 Å, 4 Ga at 2.44 to 2.47 Å and 6 Co at 2.86 Å", "Co4": "3 Fe at 2.45 Å, 4 Ga (1 at 2.45 and 3 at 2.48 Å), 1 Mn at 2.48 Å and 6 Co (3 at 2.81 and 3 at 2.85 Å)", "Ga1 and Ga2": "8 Co at 2.45 to 2.52 Å and 6 Mn at 2.82 to 2.88 Å", "Ga3": "8 Co (1 at 2.44, 4 at 2.45 and 3 at 2.48 Å), 3 Mn at 2.83 Å and 3 Fe at 2.86 Å"}, "shortest_distances_of_other_pairs_Å": {"Mn–Mn": 3.99, "Ga–Ga": 4.0}, "lowest_mixture_of_other_formulas": [{"formula": "Mn4Co11Ga5", "space_group": "R-3m", "share_of_atoms": 0.5, "formation_energy_eV_per_atom": -0.213, "structure_is_by_analogy": true}, {"formula": "MnFeCo4Ga2", "space_group": "R-3m", "share_of_atoms": 0.4, "formation_energy_eV_per_atom": -0.244, "structure_is_by_analogy": true}, {"formula": "Mn2CoGa", "space_group": "Cmcm", "share_of_atoms": 0.1, "formation_energy_eV_per_atom": -0.277, "structure_is_from": "our own calculations"}], "energy_above_that_mixture_meV_per_atom": 0}, "notes_on_the_results": {"notes": ["The formation energy is relative to antiferromagnetic δ-Mn (lower in r²SCAN than its usual form), ferromagnetic bcc Fe, ferromagnetic fcc Co (lower in r²SCAN than its usual form) and α-Ga.", "The relaxed crystal is itself among the listed phases, one built by analogy with a form of CrMn₄Co₁₀Ga₅.", "The magnetic order is undecided, since the lowest states are too close to rank with confidence."]}, "run_times": {"relaxation_and_ground_state": ["The learned potential PET-OMat, first guess at the structure, which DFT may not use (20 atoms): 8 s on 4 vCPUs (AMD EPYC).", "r²SCAN single point (20 atoms, 49 k-points, spin-polarised): 26 s on 4 vCPUs (Intel Xeon).", "r²SCAN single point, 54 runs (spin-polarised): from 11 s (20 atoms, 200 k-points, light settings) to 1.8 min (80 atoms, 100 k-points, light settings) on 16 vCPUs, summing to 23 min.", "r²SCAN relaxation, 5 runs (spin-polarised): from 19 s (20 atoms, 196 k-points, 5 steps) to 2.7 min (80 atoms, 48 k-points, 7 steps) on 16 vCPUs (AMD EPYC), summing to 4.5 min.", "r²SCAN single point with band energies (40 atoms, 625 k-points, bands at 60 k-points, spin-polarised): 96 s on 16 vCPUs (AMD EPYC).", "Together these used 7.7 vCPU-hours."]}}